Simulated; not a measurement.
{"formula": "Cu2CdSiSe3S", "space_group": "Cm", "property": "surface energy and band edges", "of": {"face": "(1 1 -2)", "terminations": ["Cu, with S at 0.42 Å beneath it as cut", "Se, with Si at 0.55 Å beneath it as cut"]}, "method": {"name": "r²SCAN on a slab, with HSE06 for the band edges that are marked so", "program": "dft", "known_error": "In our tests on ten faces, ionisation energies were on average 0.4 eV off in HSE06 and 0.8 in r²SCAN, and up to 1.1 and 1.7 too low (MgO), and seven faces' affinities 0.3 and 0.4 eV off on average, and up to 0.9 and 1.2; the surface energy is untested."}, "notes": ["The cut breaks 5.3 Cu–Se (2.42 to 2.43 Å), 1.8 Cd–Se (2.66 Å), 1.8 Cu–S (2.27 Å) and 1.8 Si–Se (2.30 Å) bonds per nm², for the two new faces together.", "The slab's two sides differ, so its energy and stress are their means, and any pair of numbers is in the order of the terminations.", "The slab is bare and stoichiometric. A learned potential (PET-OMat) chose its cut and starting positions, from which r²SCAN relaxed it, with its middle held. A reconstruction may have been missed.", "The remaining notes are on the crystal's structure and ground state.", "r²SCAN puts Cu's and Ag's filled d levels too high, so such a compound's gap is typically 0.6 to 1.1 eV too narrow, and can close."], "caution": "Some of these results are doubtful; see the notes after them.", "structure": {"cell": {"a": 7.996, "b": 8.022, "c": 6.658, "beta": 126.3}, "sites": [["Cu", "4b", 0, 0.2357, 0], ["Cd", "2a", 0.4883, 0, 0.4791], ["Si", "2a", 0.9994, 0, 0.4806], ["Se", "2a", 0.6423, 0, 0.2172], ["Se", "4b", 0.1274, 0.2235, 0.7484], ["S", "2a", 0.0897, 0, 0.2321]], "relaxed_in": "r²SCAN", "starting_structure": "a calculated one from the Open Quantum Materials Database", "slab": {"atoms": 48, "thickness_A": 18.1, "surface_cell": {"a": 5.66, "b": 10.47, "gamma": 105.6}}}, "values": {"mean_surface_energy_J_per_m2": 0.45, "ionisation_energy_eV": [5.17, 5.18], "electron_affinity_eV": [4.25, 4.27], "ionisation_energy_hse06_eV": [5.78, 5.7], "electron_affinity_hse06_eV": [4.11, 4.03], "mean_tensile_surface_stress_averaged_over_directions_N_per_m": 0.2, "outer_atoms_move_out_from_slab_middle_A": [{"Cu": -0.92}, {"Se": -0.07}]}, "ground_state": {"method": "r²SCAN", "program": "dft", "energy_above_hull_meV_per_atom": 7, "magnetic_order": "none"}, "notes_on_the_results": {"notes": ["Relaxing moves Cu atoms by up to 1.0 Å, so the values are of a face that has rearranged, and may no longer end as it was cut."]}, "run_times": {"this_property": ["The learned potential PET-OMat, first guess at the structure, which DFT may not use (8 atoms): 12 s on 4 vCPUs (AMD EPYC).", "The learned potential PET-OMat, screening and relaxations of candidate slabs, 3 runs (at most 128 atoms): from 74 s (1 face) to 4.4 min (13 faces) on 16 vCPUs (AMD EPYC), summing to 7.2 min.", "r²SCAN single point, 12 runs: from 15 s (32 atoms, 6 k-points, cell with vacuum) to 12 min (96 atoms, 30 k-points, cell with vacuum) on 16 vCPUs (AMD EPYC), summing to 24 min.", "r²SCAN single point, 6 runs: from 32 s (8 atoms, 225 k-points) to 1.9 min (24 atoms, 25 k-points, cell with vacuum) on 4 vCPUs, summing to 5.1 min.", "r²SCAN relaxation in a fixed cell (24 atoms, 16 k-points, cell with vacuum, 5 steps): 93 s on 4 vCPUs (AMD EPYC).", "r²SCAN relaxation in a fixed cell, 5 runs (cell with vacuum): from 37 s (24 atoms, 16 k-points, 5 steps) to 1.8 min (48 atoms, 12 k-points, 6 steps) on 16 vCPUs (AMD EPYC), summing to 5.5 min.", "r²SCAN single point with band energies, 3 runs (cell with vacuum): from 93 s (32 atoms, 25 k-points, bands at 38 k-points) to 2.0 min (40 atoms, 25 k-points, bands at 20 k-points) on 16 vCPUs (AMD EPYC), summing to 5.5 min.", "r²SCAN single point with band energies, 2 runs (8 atoms, bands at 1 k-point): 15 s (100 k-points) and 18 s (5×5×5 k-mesh) on 4 vCPUs (AMD EPYC).", "HSE06 single point with band energies (8 atoms, 100 k-points, bands at 2 k-points): 49 s on 16 vCPUs (Intel Xeon).", "HSE06 single point, 3 runs (cell with vacuum): from 7.6 min (24 atoms, 9 k-points) to 10 min (32 atoms, 6 k-points) on 16 vCPUs (AMD EPYC), summing to 27 min.", "Together these used 19 vCPU-hours.", "These runs were for 4 cuts of its faces together."]}}